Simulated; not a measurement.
{"material": "amorphous Ge₀.₉Ga₀.₁O₁.₉₅ on monolayer WSe₂", "family": "amorphous insulators on monolayer channels", "design": {"channel": "WSe2", "host": "Ge", "guest": "Ga", "share": 0.1, "nitrogen": 0}, "what": "one periodic stack of amorphous Ge₀.₉Ga₀.₁O₁.₉₅ and monolayer WSe₂, with two interfaces", "formula": "Ga4W12Ge40H8O90Se24", "method": "A stack is periodic, with one perfect trigonal prismatic sheet of 12 formula units between the two faces of a film of the insulator. The film was melted and quenched alone by the learned potential PET-MAD, with every mass set to 25 u, and four hydrogens on each face, which extra anions balance (two H₂O in an oxide). Restraints kept it within 21 Å, the anions apart, and each hydrogen on an anion near its face. That potential, with D3's dispersion, laid the sheet on the film and set the stack's height. Then r²SCAN+rVV10 relaxed its atoms for up to about eight steps at Γ, and r²SCAN at one other k-point lined up the sheet and the film's middle by the potentials at their atoms. The insulator's edges are medians over 6 cells of the glass alone, which PET-MAD quenched and r²SCAN relaxed. They are from PBE0 with 1/ε∞ of exact exchange, in one snapshot of PET-MAD's zero-point and 300 K vibrations. The sheet is cut from the 2H crystal, as r²SCAN+rVV10 relaxes that. Its edges are the free sheet's in HSE06, each moved as spin–orbit coupling moves r²SCAN's. The code is our DFT code, but for the crystal, the spin–orbit shifts and the glass's ε∞, which are VASP's.", "check_against_measurements": {"summary": "This method failed its check, against 20 barriers for holes by photoemission on MoS₂ and WS₂ of one or more layers. A change of insulator was 1.31 eV off (root mean square), where 0.5 was allowed and predicting no change gives 1.28. The values were 1.0 eV off, and the worst, one each of TiO₂ and ZnO, 2.5 eV. Three changes of channel on silica were 0.95 eV off, against 0.57. Six conduction edges by internal photoemission were from 0.4 eV too low to 1.4 eV too high. These figures are from before hydrogen was tethered to the anions in the melt. The channel's gap, which the barrier for electrons subtracts, is unchecked, as are the density, the permittivity and the bonds.", "properties": {}}, "caveats": ["The barriers rest on the dipoles of the film's faces, which the potential and the assumed amount of hydrogen set, and the standard errors leave that out. The potential feels no long-range field, and nothing keeps a film unpolarised. So a stack's barriers are for the film's middle, between faces whose own can differ by 2 eV. An insulator that is grown on a sheet may meet it quite differently, and its screening of the sheet's gap isn't included.", "A stack has a gap if r²SCAN gives it over 0.3 eV at its one k-point. The others are averaged in, and the mean is unsound if they are the majority.", "By our own rule, a cell is partly crystallised if its cations' strongest Bragg peak is over half a perfect crystal's. Glassy ones have 0.15 to 0.4 of it, and some lie between.", "The hybrid's gaps of these glasses can miss those of real films by about 2 eV either way. Silica's is 9.9 eV against a measured 8.9 (Afanas'ev and Stesmans, 2000).", "The quick quench leaves defects in some films, such as molecules of water, or silicon with under four anions."], "this_stack": {"electron_barrier_ev": -0.181, "hole_barrier_ev": 5.044, "r2scan_gap_at_one_k_point_ev": 1.217}, "mean_of_all_stacks": {"electron_barrier_ev": -0.31, "hole_barrier_ev": 5.174, "percent_with_a_gap": 93.75}, "partly_crystallised": false, "strongest_bragg_peak_of_the_cations": 0.209, "closest_pair_across_without_hydrogen": {"atoms": "Se–O", "angstrom": 2.94}, "hydrogens_on_no_anion": 0, "quench_ps": 14.4, "structure_from_learned_potential": {"lattice_angstrom": [[11.424, 0.0, 0.0], [-5.712, 9.894, 0.0], [0.0, 0.0, 26.822]], "sites_fractional": [["W", 0.1689, 0.6749, 0.0581], ["Se", 0.8353, 0.3412, 0.9958], ["Se", 0.8355, 0.3416, 0.12], ["W", 0.3351, 0.0079, 0.0579], ["Se", 0.0023, 0.6738, 0.9958], ["Se", 0.0018, 0.6748, 0.1199], ["W", 0.1689, 0.1745, 0.0576], ["Se", 0.8357, 0.8418, 0.9956], ["Se", 0.8362, 0.8413, 0.1193], ["W", 0.3351, 0.508, 0.0583], ["Se", 0.0024, 0.1751, 0.9957], ["Se", 0.0031, 0.1757, 0.1195], ["W", 0.5022, 0.8444, 0.059], ["Se", 0.1697, 0.5084, 0.996], ["Se", 0.168, 0.5077, 0.1199], ["W", 0.5019, 0.3408, 0.0577], ["Se", 0.1691, 0.0082, 0.9954], ["Se", 0.1682, 0.0079, 0.1198], ["W", 0.6699, 0.6751, 0.0579], ["Se", 0.3356, 0.3421, 0.9959], ["Se", 0.3353, 0.3404, 0.1195], ["W", 0.8363, 0.0088, 0.0579], ["Se", 0.5022, 0.6782, 0.9979], ["Se", 0.5035, 0.6764, 0.1198], ["W", 0.6683, 0.1753, 0.0581], ["Se", 0.3358, 0.8414, 0.9961], ["Se", 0.3341, 0.842, 0.1206], ["W", 0.835, 0.5076, 0.0579], ["Se", 0.502, 0.1746, 0.9956], ["Se", 0.501, 0.1744, 0.1199], ["W", 0.0026, 0.8412, 0.0575], ["Se", 0.6687, 0.5081, 0.9958], ["Se", 0.6681, 0.5078, 0.1198], ["W", 0.0022, 0.3417, 0.0576], ["Se", 0.669, 0.0089, 0.9961], ["Se", 0.6707, 0.0103, 0.1204], ["O", 0.1884, 0.8417, 0.2543], ["O", 0.9137, 0.2154, 0.6889], ["Ge", 0.1813, 0.9717, 0.2857], ["O", 0.1756, 0.4496, 0.7069], ["Ge", 0.3981, 0.345, 0.3617], ["O", 0.8773, 0.9047, 0.8425], ["O", 0.503, 0.6877, 0.7138], ["O", 0.0278, 0.5818, 0.6351], ["O", 0.5425, 0.7969, 0.5652], ["Ge", 0.7657, 0.2246, 0.6924], ["O", 0.4185, 0.7048, 0.2888], ["O", 0.8204, 0.0025, 0.7489], ["O", 0.6386, 0.1007, 0.5081], ["Ge", 0.7597, 0.9254, 0.3765], ["Ge", 0.0308, 0.1874, 0.5771], ["O", 0.6523, 0.6711, 0.632], ["Ge", 0.1799, 0.5777, 0.4821], ["O", 0.6787, 0.9277, 0.6492], ["O", 0.4263, 0.4111, 0.2995], ["Ge", 0.8026, 0.2322, 0.5207], ["Ge", 0.4848, 0.748, 0.5052], ["Ge", 0.0772, 0.6642, 0.3919], ["O", 0.1655, 0.7019, 0.4486], ["O", 0.8521, 0.277, 0.459], ["O", 0.4397, 0.8663, 0.75], ["O", 0.7924, 0.3658, 0.548], ["O", 0.3752, 0.8834, 0.6619], ["O", 0.0453, 0.2227, 0.7871], ["Ge", 0.9763, 0.3648, 0.4158], ["Ge", 0.6774, 0.821, 0.6025], ["Ge", 0.0378, 0.9187, 0.8318], ["O", 0.9964, 0.7588, 0.3865], ["O", 0.4546, 0.9372, 0.3404], ["O", 0.5625, 0.4637, 0.712], ["Ge", 0.5259, 0.6463, 0.4075], ["O", 0.2821, 0.1197, 0.2523], ["Ge", 0.5308, 0.5703, 0.6755], ["O", 0.2259, 0.7971, 0.5696], ["O", 0.1673, 0.0835, 0.839], ["O", 0.2556, 0.1999, 0.5958], ["O", 0.7914, 0.9861, 0.3155], ["O", 0.3203, 0.9991, 0.7516], ["O", 0.0597, 0.1921, 0.2835], ["Ge", 0.9284, 0.8273, 0.5417], ["O", 0.7759, 0.3521, 0.8348], ["O", 0.5055, 0.3345, 0.8674], ["Ge", 0.4088, 0.0534, 0.3647], ["O", 0.4633, 0.2316, 0.3428], ["Ge", 0.3962, 0.2077, 0.5674], ["O", 0.1133, 0.352, 0.6029], ["O", 0.1921, 0.7063, 0.3421], ["O", 0.331, 0.3074, 0.7705], ["O", 0.1766, 0.9428, 0.6492], ["O", 0.5803, 0.6984, 0.4687], ["O", 0.2625, 0.3543, 0.8582], ["Ge", 0.4956, 0.0596, 0.7678], ["O", 0.3787, 0.4547, 0.6473], ["O", 0.0834, 0.1785, 0.5152], ["O", 0.5184, 0.5504, 0.806], ["O", 0.878, 0.5956, 0.7852], ["O", 0.0357, 0.8691, 0.7698], ["Ge", 0.1924, 0.2321, 0.8103], ["O", 0.3407, 0.4827, 0.2137], ["Ge", 0.1786, 0.1036, 0.6526], ["Ge", 0.1152, 0.2877, 0.338], ["O", 0.5368, 0.085, 0.8301], ["O", 0.6268, 0.0797, 0.722], ["O", 0.2257, 0.2491, 0.3729], ["O", 0.751, 0.4806, 0.6411], ["Ga", 0.4377, 0.2657, 0.2688], ["O", 0.3443, 0.1893, 0.5049], ["Ge", 0.9028, 0.6269, 0.6334], ["O", 0.6858, 0.2142, 0.6361], ["O", 0.1109, 0.1174, 0.7118], ["O", 0.5848, 0.316, 0.2324], ["O", 0.0112, 0.9277, 0.2902], ["O", 0.1442, 0.0096, 0.4443], ["Ge", 0.2955, 0.9286, 0.6119], ["Ge", 0.4413, 0.4413, 0.8568], ["Ge", 0.2874, 0.8519, 0.7209], ["O", 0.6613, 0.7484, 0.3689], ["Ge", 0.933, 0.0231, 0.2791], ["Ge", 0.1679, 0.0895, 0.5019], ["O", 0.3105, 0.6118, 0.7937], ["O", 0.4877, 0.4759, 0.4032], ["Ge", 0.5748, 0.0189, 0.4517], ["Ge", 0.897, 0.7231, 0.7453], ["O", 0.9708, 0.2487, 0.3725], ["Ge", 0.8708, 0.4399, 0.7838], ["O", 0.1357, 0.4392, 0.4436], ["O", 0.3265, 0.6054, 0.5113], ["O", 0.8657, 0.993, 0.2187], ["O", 0.2399, 0.9874, 0.3485], ["Ge", 0.4368, 0.2954, 0.7268], ["O", 0.6031, 0.8204, 0.8089], ["O", 0.9159, 0.9613, 0.3997], ["Ge", 0.3655, 0.7556, 0.3406], ["O", 0.4878, 0.093, 0.4226], ["Ge", 0.7698, 0.8716, 0.7915], ["O", 0.0715, 0.5342, 0.5337], ["Ge", 0.2311, 0.4626, 0.6445], ["O", 0.8909, 0.7816, 0.4791], ["Ga", 0.5922, 0.2676, 0.8329], ["Ga", 0.5485, 0.8953, 0.6925], ["O", 0.5366, 0.2425, 0.7617], ["Ge", 0.1719, 0.5538, 0.7534], ["O", 0.9543, 0.4922, 0.388], ["O", 0.154, 0.6911, 0.7301], ["Ge", 0.4803, 0.6679, 0.781], ["Ge", 0.9761, 0.1389, 0.7294], ["O", 0.5502, 0.3484, 0.5784], ["O", 0.8714, 0.1671, 0.5624], ["O", 0.4195, 0.0711, 0.5833], ["Ge", 0.9869, 0.8732, 0.4273], ["O", 0.8092, 0.3721, 0.725], ["O", 0.4884, 0.5544, 0.9072], ["O", 0.9243, 0.7351, 0.682], ["O", 0.6867, 0.9998, 0.4122], ["O", 0.2762, 0.6201, 0.62], ["O", 0.0344, 0.4674, 0.7926], ["O", 0.2043, 0.4551, 0.3213], ["O", 0.4518, 0.861, 0.4731], ["O", 0.8162, 0.8783, 0.5634], ["O", 0.3575, 0.1905, 0.6775], ["O", 0.0988, 0.9534, 0.5452], ["O", 0.3932, 0.6771, 0.3933], ["O", 0.0178, 0.0746, 0.6238], ["Ga", 0.3452, 0.5231, 0.2781], ["O", 0.0055, 0.3444, 0.8986], ["Ge", 0.1466, 0.6269, 0.5875], ["O", 0.7529, 0.7363, 0.7552], ["O", 0.9107, 0.6888, 0.5739], ["O", 0.065, 0.821, 0.8752], ["Ge", 0.6936, 0.3465, 0.5998], ["H", 0.1672, 0.7692, 0.2778], ["H", 0.3651, 0.562, 0.194], ["H", 0.7696, 0.9565, 0.2215], ["H", 0.6573, 0.4009, 0.2441], ["H", 0.9418, 0.3394, 0.874], ["H", 0.0877, 0.3693, 0.8804], ["H", 0.0106, 0.7267, 0.8666], ["H", 0.558, 0.6424, 0.8965]]}, "structure_after_r2scan": {"lattice_angstrom": [[11.424, 0.0, 0.0], [-5.712, 9.894, 0.0], [0.0, 0.0, 26.822]], "sites_fractional": [["W", 0.242, 0.7025, 0.0545], ["Se", 0.9089, 0.3702, 0.992], ["Se", 0.9079, 0.3685, 0.1166], ["W", 0.4083, 0.0355, 0.0539], ["Se", 0.0752, 0.7017, 0.9922], ["Se", 0.0753, 0.7028, 0.1167], ["W", 0.2408, 0.2011, 0.0541], ["Se", 0.9087, 0.8691, 0.992], ["Se", 0.91, 0.8692, 0.1166], ["W", 0.4082, 0.5357, 0.0541], ["Se", 0.0749, 0.2017, 0.992], ["Se", 0.0749, 0.2017, 0.1168], ["W", 0.575, 0.8704, 0.0548], ["Se", 0.2415, 0.5354, 0.9921], ["Se", 0.2412, 0.5351, 0.1164], ["W", 0.5753, 0.3684, 0.0539], ["Se", 0.2415, 0.0353, 0.9915], ["Se", 0.242, 0.0355, 0.1166], ["W", 0.7432, 0.7029, 0.0548], ["Se", 0.4075, 0.3683, 0.9922], ["Se", 0.4085, 0.368, 0.1154], ["W", 0.9086, 0.0353, 0.0544], ["Se", 0.5773, 0.7049, 0.9937], ["Se", 0.5755, 0.7027, 0.1168], ["W", 0.7418, 0.203, 0.0538], ["Se", 0.4084, 0.8685, 0.992], ["Se", 0.408, 0.8698, 0.1168], ["W", 0.9085, 0.5356, 0.0546], ["Se", 0.5749, 0.2021, 0.9913], ["Se", 0.575, 0.202, 0.1161], ["W", 0.0755, 0.8691, 0.0541], ["Se", 0.7424, 0.5363, 0.992], ["Se", 0.7412, 0.5347, 0.1167], ["W", 0.0744, 0.3682, 0.0543], ["Se", 0.7419, 0.0357, 0.992], ["Se", 0.7421, 0.0372, 0.1163], ["O", 0.188, 0.8696, 0.2542], ["O", 0.8914, 0.2022, 0.6879], ["Ge", 0.1729, 0.9897, 0.2896], ["O", 0.1563, 0.4392, 0.7078], ["Ge", 0.3863, 0.3366, 0.3629], ["O", 0.8606, 0.8943, 0.8423], ["O", 0.4844, 0.68, 0.7147], ["O", 0.0086, 0.5712, 0.635], ["O", 0.5236, 0.7757, 0.5687], ["Ge", 0.7463, 0.2157, 0.6931], ["O", 0.3996, 0.705, 0.2888], ["O", 0.7974, 0.9926, 0.7497], ["O", 0.628, 0.0909, 0.5103], ["Ge", 0.7401, 0.9183, 0.3774], ["Ge", 0.0167, 0.1836, 0.578], ["O", 0.6438, 0.6677, 0.6356], ["Ge", 0.1654, 0.5738, 0.4826], ["O", 0.66, 0.922, 0.6503], ["O", 0.4238, 0.4275, 0.3055], ["Ge", 0.7888, 0.2286, 0.5211], ["Ge", 0.4687, 0.7363, 0.5079], ["Ge", 0.0647, 0.6633, 0.3924], ["O", 0.1517, 0.6992, 0.4497], ["O", 0.8365, 0.2784, 0.4598], ["O", 0.4225, 0.8587, 0.7517], ["O", 0.7728, 0.3591, 0.5487], ["O", 0.3559, 0.8752, 0.6637], ["O", 0.0252, 0.2163, 0.7845], ["Ge", 0.9621, 0.3616, 0.4162], ["Ge", 0.664, 0.8145, 0.6051], ["Ge", 0.023, 0.9117, 0.8334], ["O", 0.9788, 0.7533, 0.3881], ["O", 0.4434, 0.9413, 0.3429], ["O", 0.547, 0.4541, 0.712], ["Ge", 0.5066, 0.639, 0.4082], ["O", 0.2598, 0.1432, 0.2596], ["Ge", 0.5178, 0.5653, 0.6774], ["O", 0.2092, 0.7896, 0.5709], ["O", 0.1533, 0.0773, 0.8345], ["O", 0.2381, 0.1941, 0.5977], ["O", 0.7734, 0.9826, 0.3171], ["O", 0.2999, 0.9882, 0.7525], ["O", 0.0317, 0.1926, 0.2826], ["Ge", 0.9133, 0.8227, 0.5431], ["O", 0.7536, 0.3343, 0.8353], ["O", 0.4935, 0.3408, 0.8688], ["Ge", 0.3974, 0.0584, 0.3687], ["O", 0.461, 0.235, 0.3556], ["Ge", 0.3778, 0.201, 0.569], ["O", 0.1011, 0.3478, 0.6038], ["O", 0.1795, 0.7107, 0.3428], ["O", 0.3047, 0.3038, 0.7661], ["O", 0.1562, 0.9338, 0.6488], ["O", 0.5637, 0.6917, 0.4695], ["O", 0.2408, 0.3444, 0.8566], ["Ge", 0.4748, 0.053, 0.7696], ["O", 0.3665, 0.4524, 0.6478], ["O", 0.067, 0.1727, 0.5162], ["O", 0.498, 0.5375, 0.8038], ["O", 0.8469, 0.5776, 0.7864], ["O", 0.0204, 0.8508, 0.7729], ["Ge", 0.1713, 0.2251, 0.8084], ["O", 0.3151, 0.4232, 0.2261], ["Ge", 0.159, 0.0937, 0.6537], ["Ge", 0.0977, 0.2837, 0.3374], ["O", 0.5122, 0.078, 0.8321], ["O", 0.6064, 0.0732, 0.7233], ["O", 0.2097, 0.2425, 0.3689], ["O", 0.7341, 0.474, 0.6419], ["Ga", 0.3891, 0.3136, 0.2479], ["O", 0.327, 0.1833, 0.5066], ["Ge", 0.8865, 0.62, 0.6346], ["O", 0.6657, 0.2069, 0.6372], ["O", 0.0839, 0.0955, 0.7128], ["O", 0.5354, 0.3299, 0.2184], ["O", 0.0004, 0.9355, 0.2978], ["O", 0.1265, 0.0052, 0.4449], ["Ge", 0.2782, 0.921, 0.6133], ["Ge", 0.4191, 0.4387, 0.8575], ["Ge", 0.269, 0.8404, 0.7231], ["O", 0.6429, 0.7414, 0.3697], ["Ge", 0.9146, 0.0193, 0.28], ["Ge", 0.1511, 0.0834, 0.5025], ["O", 0.2917, 0.6038, 0.7945], ["O", 0.4595, 0.4676, 0.407], ["Ge", 0.5555, 0.0072, 0.4547], ["Ge", 0.8789, 0.7108, 0.7475], ["O", 0.9561, 0.243, 0.3746], ["Ge", 0.85, 0.4273, 0.7858], ["O", 0.1212, 0.4349, 0.4445], ["O", 0.3085, 0.5959, 0.5131], ["O", 0.8578, 0.9723, 0.2192], ["O", 0.2284, 0.9898, 0.3516], ["Ge", 0.4171, 0.2883, 0.7272], ["O", 0.5851, 0.8111, 0.8095], ["O", 0.8943, 0.955, 0.4031], ["Ge", 0.3534, 0.7617, 0.3416], ["O", 0.4621, 0.0756, 0.429], ["Ge", 0.7515, 0.8617, 0.7922], ["O", 0.0554, 0.5282, 0.5342], ["Ge", 0.2174, 0.4574, 0.6461], ["O", 0.8757, 0.7768, 0.4807], ["Ga", 0.5705, 0.2614, 0.8358], ["Ga", 0.5321, 0.8894, 0.6946], ["O", 0.5136, 0.2345, 0.7635], ["Ge", 0.1519, 0.5418, 0.7549], ["O", 0.9433, 0.4909, 0.3886], ["O", 0.1354, 0.6794, 0.7308], ["Ge", 0.4613, 0.6587, 0.7824], ["Ge", 0.9535, 0.1259, 0.7287], ["O", 0.5316, 0.3416, 0.5804], ["O", 0.8595, 0.1683, 0.564], ["O", 0.4016, 0.0642, 0.5847], ["Ge", 0.9689, 0.8682, 0.428], ["O", 0.7934, 0.3631, 0.7259], ["O", 0.4424, 0.5605, 0.9017], ["O", 0.912, 0.7255, 0.6844], ["O", 0.6672, 0.9907, 0.4144], ["O", 0.2591, 0.6148, 0.6223], ["O", 0.015, 0.4584, 0.7944], ["O", 0.1826, 0.4528, 0.3222], ["O", 0.435, 0.8519, 0.479], ["O", 0.8019, 0.875, 0.5652], ["O", 0.3378, 0.18, 0.6786], ["O", 0.0836, 0.9485, 0.5464], ["O", 0.3792, 0.6788, 0.3936], ["O", 0.0007, 0.0698, 0.6248], ["Ga", 0.333, 0.5252, 0.2843], ["O", 0.951, 0.2349, 0.8903], ["Ge", 0.1302, 0.619, 0.5882], ["O", 0.7371, 0.7296, 0.7544], ["O", 0.8939, 0.6839, 0.5756], ["O", 0.0605, 0.8315, 0.8805], ["Ge", 0.6754, 0.3396, 0.6008], ["H", 0.1574, 0.7884, 0.2739], ["H", 0.3277, 0.457, 0.1927], ["H", 0.7957, 0.0021, 0.2089], ["H", 0.6081, 0.4218, 0.2151], ["H", 0.8935, 0.2597, 0.8721], ["H", 0.0415, 0.3095, 0.8852], ["H", 0.9874, 0.7414, 0.8874], ["H", 0.536, 0.6297, 0.9052]]}, "definitions": "The barrier for holes is the channel's valence edge less the insulator's, and that for electrons is the insulator's conduction edge less the channel's. By our own rule, the glass's valence edge passes over one filled level for every 20 anions, which in oxides usually puts it 0.2 to 0.7 eV under the highest, and with nitrogen can put it further. Its conduction edge passes over up to as many empty levels that are spread over fewer than ten atoms.", "run_times": ["r²SCAN and HSE06 on the channel in our DFT code, 2 runs (3 to 12 atoms): 24 to 45 s each on 16 vCPUs (AMD EPYC, Intel Xeon).", "melt, quench and vibrations of the glass with PET-MAD, 6 runs (115 atoms): 2,161 to 2,364 s each on 4 vCPUs (AMD EPYC).", "r²SCAN relaxation of the glass in our DFT code, 6 runs (115 atoms): 174 to 769 s each on 16 vCPUs (AMD EPYC, Intel Xeon).", "levels of the glass in our DFT code, once with HSE06 and twice with dielectric-dependent PBE0, 6 runs (115 atoms): 509 to 985 s each on 16 vCPUs (AMD EPYC, Intel Xeon).", "melt and quench of the film with PET-MAD, 16 runs (142 atoms): 1,406 to 2,376 s each on 4 vCPUs (AMD EPYC, Intel Xeon).", "relaxation of the sheet on the film with PET-MAD and D3, 16 runs (178 atoms): 425 to 786 s each on 4 vCPUs (AMD EPYC).", "r²SCAN+rVV10 relaxation of the stack in our DFT code, 16 runs (178 atoms): 83 to 462 s each on 16 vCPUs (AMD EPYC, Intel Xeon)."]}